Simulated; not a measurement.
{"property": "cleavage", "host": "VSi2", "host_structure": "C40", "plane": "(0 0 0 1)", "series": ["The cleavage of C40 VSi2", "The cleavage of C40 crystals on (0 0 0 1)"], "definition": "The work of separation is the energy to part the crystal at a cut, per unit area, and so is the sum of the two new faces' energies. The rigid one moves the two sides apart with no atom relaxed, and the traction is its slope with the opening. The cut is the one with the lowest relaxed work that was found in the plane's own cell, and the lowest work also counts any wider cell that was searched. Griffith's toughness is the stress intensity at which a sharp mode-I crack on this plane releases the lowest work, by anisotropic elasticity in plane strain. It is given as a range over the directions of the crack's front. It leaves out lattice trapping and plastic flow, so a ductile metal's real toughness is far higher. The z axis is the plane's normal, so a slab's upper face is (0 0 0 1).", "method": "r²SCAN in VASP 6.6.1 (a patched build), on 27 atoms that are 19.0 Å thick, in a cell of 4.53 × 4.53 Å at 60°, with about 12.5 Å of vacuum once they're apart. The learned potential PET-MAD ranked 3 cuts of the plane's own cell, and searched the lowest for other forms, in 92 relaxations from shakes and bursts of heat. It searched 2 doubled cells likewise, for reconstructions and stepped cuts, in 262 more. r²SCAN then relaxed the starts that are listed, and every value and structure here is DFT's. No atom was added or removed, and a reconstruction of a longer period would be missed. Proposed forms in which a layer peels off were left out, since in a metastable crystal they begin another phase. So were clean faces on which the search's heat or hard shakes had put an atom on another element's site, or sunk one metal below another, which takes diffusion. The slab's middle, with 9 of its atoms, was held as in the crystal. The rest was relaxed on 25 k-points, and the energy is on 75 k-points, with Methfessel–Paxton smearing of 0.2 eV and, where its faces differ, a dipole correction. A relaxation had that only if the slab has a gap and its two vacuum levels differ by over 1 eV. The closed cell has the same points in the plane, and its cut was opened by lengthening its third vector, with fewer points along that as it opens, which can move the curve's tail by up to 3% of the work. All values are from plane waves to 600 eV and the PAW datasets V_sv_GW and Si. Stresses were corrected for the basis's Pulay stress. Moments, parallel on each face, were tried on any d elements among the atoms that lose bonds. A magnetic state is given if it's over 4 meV lower, so where moments are just setting in, a traction can be too high by a few per cent of the peak. PBEsol, RPBE and r²SCAN+rVV10 repeated the key energies, and the traction at r²SCAN's peak, as single points on its structures, strained to their own lattices, but for r²SCAN+rVV10, which is on r²SCAN's. The other functionals had the starting moments of r²SCAN's magnetic states, and tried no others. Bader's charges are from critic2. Neighbours are listed out to 3.01 Å, or to 1.22 times the nearest one's distance if that is more, and gaps are those on the k-mesh. There is no spin–orbit coupling, zero-point motion or temperature.", "known_errors": "The main method missed its check against published measurements, most of them taken from abstracts or at second hand: Griffith's toughness was off by 64% (1.3 MPa√m) at the median of 12 measured planes of metallic crystals, and too low in 9, as plastic flow adds to the real one, and the order was right in 60% of the pairs whose measurements differ by over 30%. The plane of lowest toughness was one that is seen to cleave most readily in 36 of 47 crystals. In a sample of planes, a finer k-mesh or a thicker slab moved the work by under 1%, but by 3% where a face reconstructs deeply. Single points in a second code, our DFT code, on the same structures gave most works within 2%, and all within about 4%. With dispersion a slab still attracts its images: twice the vacuum raised such functionals' works by up to 0.013 J/m², which is 3% of a layered crystal's. A harder search of the wider cells was then added wherever a wider form competes, except in metallic elements, but such a plane may have a still lower one. The traction is that of the cut of the lowest rigid work, and on the learned potential another cut's peak is over 10% lower in 4% of planes.", "doubts": ["Some of these results are doubtful; see the notes after them."], "rigid_work_of_separation_J_per_m2": {"r2SCAN": 4.26, "PBEsol": 4.92, "RPBE": 3.99, "r2SCAN+rVV10": 4.79}, "relaxed_work_of_separation_J_per_m2": {"r2SCAN": 4.15, "PBEsol": 4.78, "RPBE": 3.87, "r2SCAN+rVV10": 4.68}, "agreement_on_the_lowest_work": "The methods span 0.91 J/m², or 21% of their mean size.", "peak_traction_GPa": {"r2SCAN": 39.0, "PBEsol": 39.6, "RPBE": 35.2, "r2SCAN+rVV10": 40.0}, "agreement_on_the_traction": "The methods span 4.8 GPa, or 12% of their mean size.", "opening_at_the_peak_r2SCAN_ang": 0.51, "Griffith_toughness_r2SCAN_MPa_sqrt_m": [1.3, 1.3], "stiffness_along_the_normal_r2SCAN_GPa": 468, "cut": {"bonds_broken_in_the_cell": "2 Si–Si of 2.46 Å, 4 V–Si of 2.49 Å", "outermost_atoms": "1 V + 2 Si on both faces", "gap_between_its_atomic_planes_ang": 2.11, "bonds_broken_per_nm2": 33.7, "rigid_work_per_broken_bond_r2SCAN_eV": 0.79}, "perfect_crystal_r2SCAN": {"space_group": "P6_222 (180)", "conventional_cell_to_which_the_indices_refer": {"a_ang": 4.531, "c_ang": 6.324, "gamma": 120.0}, "atoms": [{"element": "V", "neighbours_ang": "4 Si at 2.489, 4 Si at 2.600, 2 Si at 2.648", "bader_charge_e": 0.85}, {"element": "Si", "neighbours_ang": "2 Si at 2.464, 2 V at 2.489, 1 Si at 2.552, 2 V at 2.600, 1 V at 2.648, 2 Si at 2.649", "bader_charge_e": -0.42}]}, "rigid_opening_r2SCAN": {"columns": ["opening_ang", "energy_J_per_m2", "traction_GPa", "largest_moment_muB"], "rows": ["0 | 0.0 | 0.0 | –", "0.15 | 0.183 | 22.4 | –", "0.3 | 0.619 | 34.4 | –", "0.45 | 1.154 | 38.6 | 0.44", "0.51 | 1.387 | 39.0 | 0.47", "0.6 | 1.736 | 38.3 | 0.51", "0.8 | 2.455 | 32.8 | 0.68", "1.05 | 3.114 | 20.2 | 1.02", "1.4 | 3.613 | 9.6 | 1.27", "1.9 | 3.919 | 3.87 | 1.33", "2.6 | 4.1 | 1.71 | 1.32", "3.6 | 4.206 | 0.59 | 1.3", "apart | 4.261 | – | 1.29"]}, "starts_on_the_coarser_mesh_r2SCAN": [{"start": "the rigid cut", "work_J_per_m2": 4.55}, {"start": "the rigid cut", "cut": {"bonds_broken_in_the_cell": "2 Si–Si of 2.46 Å, 4 V–Si of 2.49 Å, 1 Si–Si of 2.55 Å, 2 V–Si of 2.60 Å, 1 V–Si of 2.65 Å, 2 Si–Si of 2.65 Å", "outermost_atoms": "1 Si on the upper face and 1 V + 1 Si on the lower", "shape": "it shares one atomic plane's atoms between the sides"}, "work_J_per_m2": 5.89}, {"start": "a trial of moments", "work_J_per_m2": 4.15, "ended": "as the one given"}, {"start": "a shake of the best", "work_J_per_m2": 4.15}], "relaxed_slab_r2SCAN": {"work_function_eV": 4.04, "moment_muB_per_cell": 4.39, "outermost_atoms_of_either_face": [{"element": "Si", "depth_ang": 0.0, "moved_outwards_ang": 0.05, "moved_sideways_ang": 0.06, "neighbours_ang": "1 V at 2.509, 1 Si at 2.519, 1 Si at 2.548, 1 V at 2.591, 1 V at 2.610, 1 Si at 2.632, 1 V at 2.651, 1 Si at 2.669", "bader_charge_e": -0.42, "moment_muB": -0.02}, {"element": "V", "depth_ang": 0.08, "moved_outwards_ang": -0.03, "moved_sideways_ang": 0.0, "neighbours_ang": "2 Si at 2.457, 2 Si at 2.591, 2 Si at 2.610, 2 Si at 2.651", "bader_charge_e": 0.85, "moment_muB": 1.21}, {"element": "Si", "depth_ang": 2.15, "moved_outwards_ang": 0.01, "moved_sideways_ang": 0.01, "neighbours_ang": "1 V at 2.457, 1 Si at 2.472, 1 V at 2.492, 1 Si at 2.519, 1 Si at 2.545, 1 V at 2.592, 1 V at 2.605, 1 Si at 2.639, 1 V at 2.652, 1 Si at 2.666", "bader_charge_e": -0.42, "moment_muB": -0.02}, {"element": "V", "depth_ang": 2.16, "moved_outwards_ang": 0.0, "moved_sideways_ang": 0.0, "neighbours_ang": "2 Si at 2.487, 2 Si at 2.509, 2 Si at 2.592, 2 Si at 2.605, 2 Si at 2.652", "bader_charge_e": 0.85, "moment_muB": 0.15}], "structure": {"cell_ang": [[4.531, 0.0, 0.0], [2.266, 3.924, 0.0], [0.0, 0.0, 29.4]], "atoms_ang": ["V -1.133 -1.962 6.284", "Si -3.388 -0.688 6.201", "Si -1.144 0.688 6.201", "V -1.133 1.962 8.362", "Si -1.106 -0.629 8.348", "Si -3.425 0.629 8.348", "V -2.266 0.000 10.462", "Si -2.260 -2.647 10.465", "Si -2.271 2.647 10.465", "V -1.133 -1.962 12.574", "Si -3.426 -0.638 12.574", "Si -1.105 0.638 12.574", "V -1.133 1.962 14.682", "Si -1.105 -0.638 14.682", "Si -3.426 0.638 14.682", "V -2.266 0.000 16.790", "Si -2.266 -2.648 16.790", "Si -2.266 2.648 16.790", "V -1.133 -1.962 18.902", "Si -3.423 -0.634 18.899", "Si -1.108 0.634 18.899", "V -1.133 1.962 21.002", "Si -1.098 -0.643 21.016", "Si -3.433 0.643 21.016", "V -2.266 0.000 23.079", "Si -2.290 -2.590 23.163", "Si -2.241 2.590 23.163"]}}, "notes_on_the_results": {"doubts": ["From either of two starts, a single point for PBEsol's value kept under half the moments of the state that it repeats, so it may be another magnetic state's.", "From either of two starts, a single point for RPBE's value kept under half the moments of the state that it repeats, so it may be another magnetic state's.", "r²SCAN gave the host's atoms at the faces moments of up to 1.29 μB, though the crystal isn't a magnet. It tends to overstate metals' magnetism."]}, "run_times": ["r²SCAN relaxation of the crystal, in VASP (9 atoms): 629 s on 32 vCPUs (AMD EPYC).", "a search of cuts and their faces on the learned potential PET-MAD (27 atoms): 339 s on 16 vCPUs (Intel Xeon).", "r²SCAN relaxation of a slab, in VASP, 3 runs (27 atoms): 681 to 4,661 s each on 32 vCPUs (AMD EPYC).", "r²SCAN relaxation of a slab, from a shake, in VASP (27 atoms): 1,685 s on 32 vCPUs (AMD EPYC).", "r²SCAN single point of a slab, in VASP, 4 runs (27 atoms): 272 to 1,482 s each on 32 vCPUs (AMD EPYC, Intel Xeon).", "r²SCAN single point of the closed cell, in VASP (27 atoms): 214 s on 32 vCPUs (AMD EPYC).", "r²SCAN single point of a partly opened cut, in VASP, 11 runs (27 atoms): 747 to 2,398 s each on 32 vCPUs (AMD EPYC, Intel Xeon).", "PBEsol relaxation of the crystal, in VASP (9 atoms): 91 s on 32 vCPUs (AMD EPYC).", "PBEsol single point of the closed cell, in VASP (27 atoms): 148 s on 32 vCPUs (AMD EPYC).", "PBEsol single point of a slab, in VASP, 4 runs (27 atoms): 497 to 914 s each on 32 vCPUs (AMD EPYC, Intel Xeon).", "PBEsol single point of a partly opened cut, in VASP, 2 runs (27 atoms): 696 to 703 s each on 32 vCPUs (AMD EPYC).", "RPBE relaxation of the crystal, in VASP (9 atoms): 88 s on 32 vCPUs (Intel Xeon).", "RPBE single point of the closed cell, in VASP (27 atoms): 110 s on 32 vCPUs (AMD EPYC).", "RPBE single point of a slab, in VASP, 2 runs (27 atoms): 468 to 735 s each on 32 vCPUs (AMD EPYC).", "RPBE single point of a partly opened cut, in VASP, 2 runs (27 atoms): 924 to 1,063 s each on 32 vCPUs (AMD EPYC).", "r²SCAN+rVV10 single point of the closed cell, in VASP (27 atoms): 287 s on 32 vCPUs (AMD EPYC).", "r²SCAN+rVV10 single point of a slab, in VASP, 2 runs (27 atoms): 1,776 to 1,964 s each on 32 vCPUs (AMD EPYC).", "r²SCAN+rVV10 single point of a partly opened cut, in VASP (27 atoms): 1,031 s on 32 vCPUs (AMD EPYC).", "a search of faces in a wider cell on the learned potential PET-MAD, 2 runs (54 atoms): 422 to 1,016 s each on 16 vCPUs (AMD EPYC, Intel Xeon).", "r²SCAN phonons and stiffness of the unstrained crystal, in VASP (36 atoms): 6,319 s on 32 vCPUs (AMD EPYC)."]}